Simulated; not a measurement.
{"formula": "Y6InSi2", "space_group": "Immm", "property": "orbital make-up of the electronic states", "method": {"name": "r²SCAN, with Löwdin's projections of the states", "program": "our DFT code", "known_error": "In our tests on 61 crystals, our DFT code and VASP agreed within 0.05 eV on a centre and 1 point on a share nine times in ten, but another choice of orbitals often changes a share by 10 to 60% of itself, and typically moves a centre by 0.1 eV, or by 0.3 for an early metal's d and 0.7 for a metal's p."}, "notes": ["Our DFT code projects the states on free atoms' orbitals, made orthogonal by Löwdin's method, and our own script averages over energy, so counts and shares are approximate.", "A shell's centre is the mean energy of the middle 80% of its filled states, over all its element's atoms, and its marks are the means around their 10% and 90% points. Its count includes its share of the bonds, so a formally empty shell has one too.", "Energies are from the Fermi level, and states are counted down to −17 eV. A shell may have gaps between its marks, so its centre is a mean and needn't be a level. Weight in a distant band can pull a mark far out, and the centre too.", "Densities of states are of both spins, and are converged to about 5%, except beside narrow peaks and in dips. Those at the Fermi level are averaged over about 0.1 eV, so beside a steep edge they take in its tail.", "The rest of the states lies in shells that aren't named, such as most elements' outer s, or in no orbital, as between the atoms. Most metals' empty p shells aren't projected on, so their neighbours' counts and shares take in part of that weight.", "The d shell of Y is wide enough to take in part of the neighbours' states, so its weight in the filled states and at the Fermi level can be too high.", "These states are calculated without spin–orbit coupling, which would split In 5p."], "caution": "The crystal's structure or ground state is in some doubt; see the notes after the results.", "values": {"filled_shells": {"Y 4d": {"electrons_per_atom": 2.0, "centre_eV": -1.54, "lower_mark_eV": -4.8, "upper_mark_eV": -0.2}, "In 5s": {"electrons_per_atom": 1.2, "centre_eV": -5.72, "lower_mark_eV": -6.4, "upper_mark_eV": -3.9}, "In 5p": {"electrons_per_atom": 2.6, "centre_eV": -1.71, "lower_mark_eV": -3.4, "upper_mark_eV": -0.8}, "Si 3p": {"electrons_per_atom": 3.1, "centre_eV": -2.6, "lower_mark_eV": -4.8, "upper_mark_eV": -1.2}}, "states_at_the_fermi_level_per_eV_per_atom": 0.61, "mean_states_per_eV_per_atom_in_ranges_from_the_fermi_level": {"−1.5 to 0 eV": 0.75, "−0.3 to 0 eV": 0.73, "0 to 0.3 eV": 0.72, "0 to 1.5 eV": 0.93}, "shares_at_the_fermi_level_percent": {"Y 4d": 83, "Si 3p": 5, "In 5p": 3, "the rest": 9}, "states_at_the_fermi_level_per_eV_per_atom_of_its_element": {"Y 4d": 0.76, "In 5s": 0.017, "In 5p": 0.16, "Si 3p": 0.13}}, "structure": {"cell": {"a": 9.545, "b": 9.712, "c": 10.349}, "sites": [["Y", "8l", 0, 0.2025, 0.2398], ["Y", "8m", 0.2982, 0, 0.3206], ["Y", "8n", 0.2767, 0.1827, 0], ["In", "2a", 0, 0, 0], ["In", "2c", 0.5, 0.5, 0], ["Si", "4g", 0, 0.3682, 0], ["Si", "4j", 0.5, 0, 0.1156]], "relaxed_in": "r²SCAN", "starting_structure": "a calculated one from the Alexandria database"}, "ground_state": {"method": "r²SCAN", "program": "our DFT code", "energy_above_hull_meV_per_atom": 9, "magnetic_order": "ferromagnetic"}, "notes_on_the_results": {"notes": ["Within 1.5 eV of the Fermi level the density of states, per eV and atom and averaged over about 0.1 eV, is highest (1.15) at −1.00 eV. It stays above half of that from −2.18 to −0.78 eV, which reaches beyond those 1.5 eV. Within 1.5 eV of the Fermi level it is lowest (0.29) at −0.65 eV.", "The remaining notes are on the crystal's structure and ground state.", "DFT often gives a metal weak moments that the real one lacks, so this one's may not be real."]}, "run_times": {"this_property": ["Our DFT code, r²SCAN single point with density of states (18 atoms, 5×5×5 k-mesh, 10×10×10 k-mesh for the density of states, spin-polarised): 2.3 min on 16 vCPUs (AMD EPYC)."]}}